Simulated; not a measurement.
{"title": "The residual resistivity of amorphous Ru36Ta54C10", "composition, at.%": {"Ru": 35.7, "Ta": 54.3, "C": 10.0}, "series": ["The residual resistivity of amorphous Ru–Ta–C with Ru:Ta about 2:3", "The residual resistivity of amorphous Ru–Ta–C with about 10 at.% C"], "method": "The Kubo–Greenwood formula, summed by our own script on the levels and velocities of plane-wave PAW DFT in VASP 6.6.1, in r²SCAN, PBEsol and LDA, all on structures that PBEsol relaxed at 520 eV on 2×2×2 k-points. Each method has one self-consistent run on each cell, on 8 other inequivalent k-points, at 400 eV, with a Gaussian smearing of 0.1 eV and the PBE PAW datasets C, Ru and Ta. The runs have no spin, and no moments were tried. A periodic cell conducts perfectly by itself, so each one's conductivity, as a mean over directions, was summed with an added scattering rate η of 0.1 to 0.5 eV (a Lorentzian's half width), and fitted to 1/(ρ + aη) + cη. The result is the cells' mean ρ, and the extrapolation is our own. The atoms are at rest, so it leaves out phonons, as well as grain boundaries, surfaces, spin–orbit coupling and localisation beyond the cell.", "structures found by": "Three glasses of 140 atoms in a cube were quenched on the learned potential PET-MAD-XS, which has no spin, with every mass set to 40 u. Each random packing was held at 4200 K for 4 ps, cooled to 1260 K at a fixed volume, in 20 ps, and then further at zero pressure. The learned potential PET-MAD relaxed its atoms, and PBEsol then relaxed those and its volume. That is a far faster quench than any real one, and a deposited film may be less dense, differently ordered, partly crystalline or of several phases.", "our tests": "We haven't tested the size of the glass's cell, or the speed of its quench.", "lab check": "This method missed its lab check on glasses. r²SCAN (or PBEsol, for one with moments) was off by a factor of 1.5 on average, where our limit for passing is 1.35, against the measured resistivities of 14 amorphous alloys of transition metals with Si, Al or N. It was too low for 12 of them, and sevenfold too low for the richest in Si. It also put two of Ti with Si in the wrong order, among three pairs that differ only in composition. All were of two elements, only one had N, and none had Cu, Ru, Rh, Ir, B, C, O or two transition metals.", "results": {"r²SCAN": {"the residual resistivity, in µΩ·cm": 157, "the same from each cell alone, µΩ·cm": [155, 160, 156], "the same from η of 0.2 to 0.6 eV, µΩ·cm": 155, "states at the Fermi level, per eV and atom": 0.66}, "PBEsol": {"the residual resistivity, in µΩ·cm": 147, "the same from each cell alone, µΩ·cm": [145, 150, 146], "the same from η of 0.2 to 0.6 eV, µΩ·cm": 146, "states at the Fermi level, per eV and atom": 0.71}, "LDA": {"the residual resistivity, in µΩ·cm": 144, "the same from each cell alone, µΩ·cm": [142, 147, 143], "the same from η of 0.2 to 0.6 eV, µΩ·cm": 143, "states at the Fermi level, per eV and atom": 0.72}}, "the methods' range, as % of their mean": 9, "each element's rough share of the states at the Fermi level within the atoms' spheres, in r²SCAN, %": {"Ru": 44, "Ta": 55, "C": 1}, "the relaxed cells, in PBEsol": {"density, g/cm³": 14.8, "shortest and typical distance from an atom of the first element to the nearest of the second, Å": {"C–C": [2.81, 3.32], "C–Ru": [1.98, 2.18], "C–Ta": [2.05, 2.12], "Ru–Ru": [2.45, 2.67], "Ru–Ta": [2.4, 2.54], "Ta–Ta": [2.63, 2.83]}}, "the first cell": {"vectors, Å": [[12.861, 0.0, 0.0], [0.0, 12.861, 0.0], [0.0, 0.0, 12.861]], "atoms, Å": [["C", 10.35, 9.45, 1.36], ["C", 3.02, 12.48, 9.2], ["C", 3.95, 9.26, 1.63], ["C", 4.15, 2.5, 7.36], ["C", 7.32, 11.76, 4.78], ["C", 10.05, 8.53, 9.45], ["C", 6.26, 6.55, 5.04], ["C", 6.05, 11.53, 7.49], ["C", 2.43, 12.37, 1.67], ["C", 11.07, 4.8, 7.17], ["C", 7.19, 2.76, 0.94], ["C", 4.8, 8.65, 11.55], ["C", 8.54, 6.73, 2.35], ["C", 5.64, 7.57, 8.17], ["Ru", 8.53, 6.1, 4.38], ["Ru", 0.62, 8.03, 5.93], ["Ru", 4.85, 3.74, 3.15], ["Ru", 5.29, 10.19, 10.29], ["Ru", 4.16, 2.33, 11.94], ["Ru", 2.02, 5.34, 9.5], ["Ru", 3.57, 5.9, 2.42], ["Ru", 8.32, 7.41, 10.21], ["Ru", 0.13, 12.13, 11.47], ["Ru", 8.51, 10.28, 0.66], ["Ru", 7.89, 3.53, 11.9], ["Ru", 5.67, 7.47, 10.18], ["Ru", 7.11, 8.25, 1.84], ["Ru", 11.59, 8.36, 7.81], ["Ru", 1.37, 1.47, 5.25], ["Ru", 6.51, 11.5, 12.1], ["Ru", 0.65, 12.61, 2.95], ["Ru", 11.89, 10.17, 2.69], ["Ru", 7.59, 10.56, 3.24], ["Ru", 8.98, 1.57, 10.51], ["Ru", 4.65, 12.78, 10.46], ["Ru", 6.73, 8.88, 12.19], ["Ru", 12.22, 4.42, 3.75], ["Ru", 10.91, 3.45, 1.62], ["Ru", 1.12, 9.83, 3.98], ["Ru", 5.26, 1.79, 1.57], ["Ru", 2.51, 6.81, 7.05], ["Ru", 1.06, 6.43, 12.3], ["Ru", 12.61, 7.5, 3.45], ["Ru", 0.26, 3.74, 0.35], ["Ru", 2.56, 7.59, 4.23], ["Ru", 3.83, 8.71, 8.53], ["Ru", 2.97, 9.65, 5.85], ["Ru", 9.5, 10.68, 5.08], ["Ru", 4.05, 5.36, 11.58], ["Ru", 6.37, 2.22, 9.86], ["Ru", 7.41, 1.88, 5.77], ["Ru", 9.42, 12.05, 8.94], ["Ru", 2.59, 10.65, 10.27], ["Ru", 7.04, 6.22, 12.56], ["Ru", 7.2, 2.41, 3.06], ["Ru", 11.32, 5.64, 0.11], ["Ru", 12.84, 2.06, 11.14], ["Ru", 0.46, 7.59, 9.71], ["Ru", 2.35, 3.65, 4.01], ["Ru", 8.32, 4.2, 9.09], ["Ru", 12.53, 0.91, 7.26], ["Ru", 11.09, 1.38, 3.41], ["Ru", 3.68, 12.51, 5.31], ["Ru", 9.37, 7.79, 6.21], ["Ta", 1.0, 5.68, 1.92], ["Ta", 11.19, 7.72, 11.08], ["Ta", 4.76, 8.36, 3.37], ["Ta", 5.96, 3.75, 7.51], ["Ta", 3.94, 11.19, 7.87], ["Ta", 7.15, 6.34, 7.18], ["Ta", 9.18, 12.51, 12.09], ["Ta", 11.12, 6.17, 5.5], ["Ta", 11.47, 11.46, 7.33], ["Ta", 2.59, 1.05, 7.48], ["Ta", 10.24, 1.35, 6.32], ["Ta", 4.3, 12.72, 0.52], ["Ta", 5.72, 0.05, 3.7], ["Ta", 1.32, 11.66, 5.93], ["Ta", 6.23, 4.87, 10.37], ["Ta", 4.69, 7.36, 0.52], ["Ta", 10.64, 6.05, 2.54], ["Ta", 0.82, 2.84, 8.85], ["Ta", 3.61, 10.11, 12.55], ["Ta", 2.94, 7.66, 10.73], ["Ta", 12.11, 8.1, 0.94], ["Ta", 8.26, 1.76, 8.18], ["Ta", 10.11, 6.37, 8.48], ["Ta", 5.61, 4.25, 0.52], ["Ta", 10.62, 2.98, 11.91], ["Ta", 10.91, 3.38, 8.82], ["Ta", 11.1, 10.46, 12.51], ["Ta", 6.99, 12.23, 9.6], ["Ta", 9.11, 4.12, 6.6], ["Ta", 7.36, 12.7, 1.55], ["Ta", 3.06, 1.08, 3.09], ["Ta", 11.65, 12.21, 4.69], ["Ta", 1.23, 5.64, 5.0], ["Ta", 8.41, 4.7, 1.47], ["Ta", 11.55, 10.22, 9.76], ["Ta", 2.03, 3.72, 11.47], ["Ta", 5.59, 10.68, 5.45], ["Ta", 11.34, 0.56, 9.79], ["Ta", 1.21, 9.43, 8.0], ["Ta", 9.64, 3.45, 3.98], ["Ta", 5.52, 0.79, 7.53], ["Ta", 0.82, 11.0, 1.0], ["Ta", 0.88, 12.07, 8.87], ["Ta", 4.34, 5.88, 8.5], ["Ta", 9.44, 5.4, 11.2], ["Ta", 6.66, 1.26, 12.13], ["Ta", 8.72, 9.89, 10.75], ["Ta", 2.04, 8.4, 1.68], ["Ta", 6.87, 4.27, 4.86], ["Ta", 5.74, 10.44, 1.52], ["Ta", 7.31, 8.47, 4.9], ["Ta", 0.51, 2.43, 2.61], ["Ta", 3.87, 3.08, 9.41], ["Ta", 3.24, 10.92, 3.02], ["Ta", 0.12, 5.73, 7.76], ["Ta", 1.63, 1.09, 0.45], ["Ta", 4.87, 7.94, 6.21], ["Ta", 2.94, 3.5, 1.34], ["Ta", 6.28, 6.08, 2.75], ["Ta", 7.94, 12.11, 6.75], ["Ta", 0.84, 9.3, 11.66], ["Ta", 12.39, 5.03, 10.58], ["Ta", 6.52, 9.53, 8.17], ["Ta", 9.15, 1.77, 1.33], ["Ta", 9.24, 9.67, 7.8], ["Ta", 11.48, 9.3, 5.39], ["Ta", 4.31, 5.46, 5.15], ["Ta", 9.22, 7.7, 0.29], ["Ta", 10.08, 11.77, 2.15], ["Ta", 4.53, 2.34, 5.28], ["Ta", 2.26, 0.95, 10.63], ["Ta", 8.69, 0.41, 4.05], ["Ta", 12.32, 3.39, 6.01], ["Ta", 11.77, 0.7, 0.54], ["Ta", 9.55, 8.63, 3.13], ["Ta", 2.59, 3.98, 6.92]]}, "run_times": ["melting and quenching, on the learned potential PET-MAD-XS, 3 runs (140 atoms): 743 to 746 s each on 4 vCPUs (Intel Xeon).", "relaxations with the learned potential PET-MAD, and not DFT, 3 runs (140 atoms): 27 to 42 s each on 4 vCPUs (AMD EPYC, Intel Xeon).", "PBEsol relaxation, in VASP, 5 runs (140 atoms): 1,250 to 2,942 s each on 32 vCPUs (AMD EPYC, Intel Xeon).", "r²SCAN single point with optical matrix elements, in VASP, 3 runs (140 atoms): 1,412 to 1,817 s each on 32 vCPUs (AMD EPYC, Intel Xeon).", "PBEsol single point with optical matrix elements, in VASP, 3 runs (140 atoms): 599 to 727 s each on 32 vCPUs (AMD EPYC, Intel Xeon).", "LDA single point with optical matrix elements, in VASP, 3 runs (140 atoms): 937 to 1,361 s each on 32 vCPUs (AMD EPYC, Intel Xeon)."]}